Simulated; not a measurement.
{"formula": "Ti5Ga2Si", "space_group": "I4/mcm", "property": "a calculation that gave no result", "of": {"calculation": "magnetocrystalline anisotropy", "settings": {"functional": "r2SCAN", "self-consistent": false}}, "method": {"name": "magnetocrystalline anisotropy, for the crystal as relaxed in r²SCAN", "program": "dft"}, "notes": ["The remaining notes are on the crystal's structure and ground state.", "r²SCAN can give a metal moments that are too large, or that the real one lacks, and can choose the wrong order."], "structure": {"cell": {"a": 6.712, "c": 11.499}, "sites": [["Ti", "4c", 0, 0, 0], ["Ti", "16l", 0.1668, 0.6668, 0.1549], ["Ga", "8h", 0.3684, 0.8684, 0], ["Si", "4a", 0, 0, 0.25]], "relaxed_in": "r²SCAN", "starting_structure": "a calculated one from the Alexandria database"}, "ground_state": {"method": "r²SCAN", "program": "dft", "energy_above_hull_meV_per_atom": 79, "magnetic_order": "ferromagnetic"}, "notes_on_the_results": {"notes": ["The anisotropy is not settled, since the spins' response to spin–orbit coupling could not be solved."]}, "run_times": {"this_calculation": ["r²SCAN single point with force-theorem magnetic anisotropy, stopped by an error (16 atoms, 6×6×6 k-mesh, spin-polarised): 24 s on 16 vCPUs (AMD EPYC)."]}}